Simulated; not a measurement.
{"formula": "CeZrMoO6", "space_group": "P4_2nm", "property": "refractive index and optical absorption", "method": {"name": "r²SCAN+U by independent particles, moved to HSE06's gap, without excitons, local fields, phonons or spin–orbit coupling", "program": "dft", "known_error": "We have no test on magnets, and in our tests on 54 other crystals with direct gaps over 1.2 eV, it missed the refractive index measured below the gap by 3% on average."}, "notes": ["In a magnet one shift for all transitions is crude, and those within an ion's own shell, which colour many such crystals, are missing. r²SCAN+U misplaces the f levels of Ce, so the transitions from or to them are unreliable.", "The onsets share the error of HSE06's gap. In our one test on a magnet of a 4d or 5d metal HSE06's gap was about 2 eV wider than the measured one, and in 44 magnetic insulators of 3d metals it missed by 0.7 eV on average.", "Coordinates of k are in the reciprocal axes of the conventional cell.", "The remaining notes are on the crystal's structure and ground state.", "The gap in r²SCAN+U may be too narrow, but a U on Mo or W can also open a gap in a crystal that is really a metal.", "r²SCAN+U can choose the wrong magnetic order, or give one to a crystal that really has none."], "caution": "Some of these results are doubtful; see the notes after them.", "structure": {"cell": {"a": 4.896, "c": 10.019}, "sites": [["Ce", "2a", 0, 0, 0], ["Zr", "2a", 0, 0, 0.3365], ["Mo", "2a", 0, 0, 0.6705], ["O", "4c", 0.1825, 0.1825, 0.5058], ["O", "4c", 0.1998, 0.1998, 0.8214], ["O", "4c", 0.2089, 0.2089, 0.1805]], "relaxed_in": "r²SCAN+U (U = 1 eV on Ce and 2.7 eV on Mo)", "starting_structure": "a calculated one from the Alexandria database"}, "values": {"refractive_index_at_long_wavelengths": 2.4, "electronic_permittivity": 5.77, "refractive_index_at_589_nm": 2.72, "refractive_index_at_589_nm_by_polarisation": {"across c": 2.47, "along c": 3.17}, "birefringence_at_long_wavelengths": 0.089, "birefringence_at_589_nm": 0.708, "abbe_number": null, "onset_of_direct_absorption_at_1_per_μm_eV": 1.7, "onset_above_band_gap_eV": 0.23, "onset_of_direct_absorption_at_10_per_μm_eV": 2.05, "direct_absorption_at_589_nm_per_μm": 16, "efficiency_of_an_ideal_solar_cell_0.5_μm_thick_by_direct_absorption_percent": 25.0}, "ground_state": {"method": "r²SCAN+U", "program": "dft", "energy_above_hull_meV_per_atom": 135, "magnetic_order": "ferromagnetic"}, "notes_on_the_results": {"notes": ["Every transition is moved up by 0.44 eV, which makes the least direct gap 1.52 eV, as in HSE06. The band gap in HSE06 is 1.48 eV, and without phonons nothing is absorbed between the two.", "The transition across r²SCAN+U's least direct gap, at a point near k = (0.23, 0.23, 0.5), is forbidden or nearly so: its Kane energy 2|p|²/m is under 0.01 eV. No transition at that point up to 3.0 eV higher has a mean Kane energy of 1 eV.", "The polarisations' onsets lie close together: their spread, from where one reaches 1 per μm to where all do, is 0.01 eV.", "Up to 9 eV, the mean ε₂, smoothed by 0.1 eV, has peaks of 3.2 at 2.2 eV, 4.7 at 4.6 eV and 5.1 at 6.9 eV.", "Light of 589 nm lies above the direct gap, so the index there is the real part of a complex one, which we haven't tested and which can change fast with the wavelength. The mean index doesn't rise from 656 nm to 486, where it is 2.77 and 2.17, so it has no Abbe number.", "Sunlight (AM1.5G) offers 29.8 mA/cm² above the band gap of 1.48 eV, of which a film 500 nm thick on a mirror, with no reflection at its front, absorbs 23.2. With only the radiative loss of a perfect absorber with that gap, a film's efficiency would be 25.0%.", "HSE06 can hold up moments and open a false gap in a compound of a 4d or 5d metal that is really a metal, as many ruthenates and molybdates are."]}, "run_times": {"this_property": ["HSE06 single point with band energies, 2 runs (18 atoms, 36 k-points, bands at 5 k-points, spin-polarised): 3.2 to 5.8 min each on 16 vCPUs (Intel Xeon).", "PBEsol+U single point, 2 runs (18 atoms, 18 k-points, spin-polarised): 20 to 24 s each on 4 vCPUs (Intel Xeon).", "PBEsol+U search for the lowest filling of the orbitals (18 atoms, 18 k-points, spin-polarised, light settings): 2.0 min on 4 vCPUs (Intel Xeon).", "r²SCAN+U single point with independent-particle optics, 2 runs (18 atoms, 200 k-points, spin-polarised): 67 s (1 k-point for the optics, 68 empty bands) and 9.7 min (97 empty bands, k·p interpolation between the k-points) on 16 vCPUs (Intel Xeon).", "Together these used 5.5 vCPU-hours."]}}